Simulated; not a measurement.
{"formula": "Ni3FeTe4", "space_group": "P-43m", "property": "magnetocrystalline anisotropy and orbital moments", "method": {"name": "r²SCAN with spin–orbit coupling, in the projected form, by second variation, summed by tetrahedra", "program": "dft", "known_error": "On 20 ferromagnetic metals in our tests, given their measured structures and orders, it had the measured easy direction for 16 and the anisotropy constant within a factor of two for 10, but another order can reverse its sign. r²SCAN has no unique form for spins that can tilt. On 60 random magnets with small cells, in the DFT code but with smearing, older PAW data and coarser k-meshes, the spin–orbit part in its multicollinear form, which we trust less, differed from the projected form's by a median of 21%, and had the other sign for 6. In the projected form, second variation came within 10% of self-consistent runs for 56 of the 58 of those that had both."}, "notes": ["The anisotropy is for 0 K, and includes the dipolar energy. We haven't tested the orbital moments against measurements.", "The remaining notes are on the crystal's structure and ground state.", "r²SCAN can give a metal moments that are too large, or that the real one lacks, and can choose the wrong order."], "caution": "The crystal's structure or ground state is in some doubt; see the notes after the results.", "values": {"anisotropy_constant_MJ_per_m3": 0.17, "anisotropy_energy_meV_per_magnetic_atom": 0.19, "easy_axis": "a", "direction_is_clear_of_the_k_point_error": true, "orbital_moments_μB": {"spins along a": {"Ni": 0.042, "Fe": 0.096, "Te": 0.008}, "spins along b": {"Ni": 0.039, "Fe": 0.105, "Te": 0.006}}}, "structure": {"cell": {"a": 5.661}, "sites": [["Ni", "3c", 0, 0.5, 0.5], ["Fe", "1b", 0.5, 0.5, 0.5], ["Te", "4e", 0.2399, 0.2399, 0.2399]], "relaxed_in": "r²SCAN", "starting_structure": "a calculated one from the Alexandria database"}, "ground_state": {"method": "r²SCAN", "program": "dft", "energy_above_hull_meV_per_atom": 66, "magnetic_order": "antiferromagnetic"}, "notes_on_the_results": {"notes": ["In the calculated order, spins are opposed in 2/3 of the Fe–Fe pairs at 5.66 Å and in 2/3 at 8.01 Å. The real crystal's pattern can be another.", "Spin–orbit coupling is added to the collinear state by second variation. In r²SCAN the spin moments within atomic spheres are Ni ±0.39 and 0.00; Fe ±2.92 μB. The magnetic atoms are taken to be those of Fe.", "The easy axis is a. Spins at right angles to it, along b, cost 0.191 meV per magnetic atom more, so K = 0.169 MJ/m³, to within about 0.048 from the k-points and how they are summed. The order has less symmetry than the crystal, and this is for the domain whose spins are reversed by the shortest step along b and kept by that along a.", "In meV per magnetic atom, the energy along b less that along a is made of +0.131 from spin–orbit coupling in second variation with smearing, +0.066 from removing the smearing and −0.006 from the dipolar fields between the atoms (without a sample's shape). Half the change in each element's spin–orbit energy is Ni +0.049, Fe −0.192, Te +0.294. That splits what two elements cause together equally between them, and would add up to the first part if second order were exact. The shares leave out what removing the smearing adds, so they are at best a rough guide to which element causes the anisotropy.", "Orbital moments are means over a site's atoms, projected on orthogonalised (Löwdin) atomic orbitals, in second variation, and positive where parallel to the atom's spin.", "The dipolar part is summed over the spin density of the run without spin–orbit coupling. It leaves out each atom's field on itself, taking an atom to be all the points that lie nearest to it.", "In its projected form, r²SCAN sees the spin density only along the direction that is being tested, so a tilt of the spins away from that direction has no exchange field.", "The finest k-mesh has 1,400 points. The directions' energies are summed on it by tetrahedra, which have no smearing but converge more slowly with the k-mesh. The density, the spin and orbital moments and the elements' shares have a Gaussian smearing of 0.1 eV. The PAW data and the cutoff, of 561 eV, are the defaults of the DFT code.", "The remaining notes are on the crystal's structure and ground state.", "In its magnetic order, a distortion strains the crystal by up to 1.7%, which is averaged out in the structure that is given."]}, "run_times": {"this_property": ["r²SCAN single point (16 atoms, 175 k-points, spin-polarised): 32 s on 8 vCPUs (Intel Xeon).", "NumPy and SciPy, dipolar sum over the spin density: 6 s on 8 vCPUs (Intel Xeon).", "r²SCAN single point with force-theorem magnetic anisotropy, continued from the converged state (16 atoms, 175 k-points, 1,400-point k-mesh for the non-self-consistent bands, spin-polarised): 7.0 min on 8 vCPUs (Intel Xeon).", "Together these used 61 vCPU-minutes."]}}